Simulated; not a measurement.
{"formula": "KGeH3", "space_group": "P2_1/m", "property": "point defect", "of": {"defect": "As on Ge's site"}, "method": {"name": "DD-RSH-CAM supercell at one k-point, with the atoms held where r²SCAN left them after a search in PBEsol, and corrected for its size", "program": "VASP 6.6.1, with our DFT code for the band gap and the permittivities, and pydefect 0.10.1 for the correction", "known_error": "Seventeen donors' levels were 0.19 eV from measured ones on average, but the six deeper than 0.1 eV were 0.4 off and the worst 1.7."}, "notes": ["Charges from +1 to −1 were calculated, in a supercell of 60 atoms whose images lie 10.7 Å apart. There, at one mean-value k-point, away from Γ, VASP relaxed ten defect structures with PBEsol, and then, with r²SCAN, the best at each charge that the defect held. A relaxation stops, often at its first step in the second functional, once it is predicted to gain under 4 meV more in the first or 8 meV in the second, and that gain is counted. One that runs out of steps may have up to 50 meV left. The size correction (after Kumagai and Oba) uses a static permittivity of 5.8 to 7.5 by axis.", "Only the nearest neighbours are listed, so longer bonds may be left out.", "The remaining notes are on the crystal's structure and ground state.", "The gap in r²SCAN is typically 20 to 30% too narrow, by our tests."], "caution": "Some of these results are doubtful; see the notes after them.", "values": {"host_band_gap_eV": 4.12, "stable_charges": [1, -1], "transition_levels": [{"charges": "+1/-1", "above_valence_band_eV": 2.76, "below_conduction_band_eV": 1.36}]}, "structure": {"cell": {"a": 4.789, "b": 5.369, "c": 6.956, "beta": 110.13}, "sites": [["K", "2e", 0.1412, 0.25, 0.2529], ["Ge", "2e", 0.3817, 0.25, 0.8195], ["H", "2e", 0.7221, 0.25, 0.8363], ["H", "4f", 0.3018, 0.0346, 0.649]], "relaxed_in": "r²SCAN", "starting_structure": "a calculated one, made by putting other elements into a structure from the Materials Project or the Crystallography Open Database and relaxing it with the learned potential PET-OMat"}, "ground_state": {"method": "r²SCAN", "program": "our DFT code", "energy_above_hull_meV_per_atom": 0, "magnetic_order": "none"}, "notes_on_the_results": {"notes": ["VASP then ran DD-RSH-CAM on three of the defect's structures and on the perfect cell, with the atoms held. Those are the states that were stable in r²SCAN or might become so, and the hybrid hasn't tested any other charge. The valence-band top is the perfect cell's highest level, moved by r²SCAN's step from its k-point to the true top, and the gap of 4.1 eV is DD-RSH-CAM's by our DFT code. DD-RSH-CAM's share of exact exchange falls from 100% at short range to 28% at long range, which is the inverse of the crystal's electronic permittivity, and is half way between at 0.4 Å.", "As the Fermi level rises through the gap, the defect's charge goes from +1 to −1. (+1/−1) lies 2.76 eV above the valence-band top and 1.36 eV below the conduction-band bottom. It takes more than one electron at once (negative U), and there the charge 0 lies 0.20 eV higher.", "Counting from the valence-band top, the study from r²SCAN's energies, in HSE06's gap of 3.1 eV, has (+1/−1) at 1.94 eV. That puts (+1/−1) 1.17 eV below HSE06's conduction-band bottom.", "At a charge of +1, it has 3 H at 1.53 Å, where Ge had 3 H at 1.60 Å. At a charge of −1, it has 2 H at 1.54 Å, where Ge had 3 H at 1.60 Å (of which 1 H is now 3.17 Å away), and one H atom has moved 1.7 Å away from the defect's site.", "At a charge of −1, DD-RSH-CAM leaves a force of 0.8 eV/Å, net of any in the perfect cell, on an atom, so that state might gain up to some tenths of an eV by relaxing.", "Another form of this crystal is 3 meV per atom lower, so this one may be unstable to a distortion that this supercell can't hold."]}, "run_times": {"this_property": ["Our DFT code, r²SCAN DFPT permittivity and Born charges with their ground state (10 atoms, 90 k-points, further k-points of its own for the field's response): 11 s on 16 vCPUs (Intel Xeon).", "Our DFT code, RPA@r²SCAN dielectric matrix at one q-point with its ground state (10 atoms, 4 k-points, 700 empty bands, 150 eV screening cutoff): 10 s on 16 vCPUs (Intel Xeon).", "Our DFT code, DD-RSH-CAM single point (10 atoms, 60 k-points): 32 s on 16 vCPUs (Intel Xeon).", "Our DFT code, r²SCAN single point, 2 runs (10 atoms): 7 s (60 k-points) and 13 s (216 k-points) on 4 vCPUs (Intel Xeon).", "Our DFT code, HSE06 single point (10 atoms, 60 k-points): 35 s on 16 vCPUs (Intel Xeon).", "Our DFT code, r²SCAN single point with band energies (10 atoms, 126 k-points, bands at 4 k-points): 11 s on 4 vCPUs (Intel Xeon).", "Our DFT code, r²SCAN DFPT Γ-point phonons, permittivity and Born charges with their ground state (10 atoms, 90 k-points, further k-points of its own for the field's response): 31 s on 16 vCPUs (Intel Xeon).", "pydefect, finite-size charge corrections, 11 runs: 2 s each on 4 vCPUs, summing to 22 s.", "Its runs, timed or not, include those on the perfect crystal, and the semilocal search for the defect's structures."]}}